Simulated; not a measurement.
{"step": "cyclo[CH(O)CH2CH2CHCHCH2CH2CH]* + O* → cyclo[CCH2CH2CHCH(O)CH2CH2CH]* + OH*", "face": "Ir(211)", "about": "Part of a network of reactions for the thermal atomic layer deposition of Ir on itself. The slab was cut from the crystal at rev-vdW-DF2's lattice (a = 3.859 Å), and is 8.5 Å thick, with its lowest 50% of atoms held. It has (111) terraces three atoms wide, between (100) steps. In rev-vdW-DF2's tests of this slab with Cl, CO and an adatom, a finer k-mesh than the energies' moved an energy of adsorption by up to 0.008 eV (0.4%), a wider cell (where the site was the same) by 0.009 eV (0.5%), and more held layers by 0.02 eV (1.2%), where the percentages are of those energies' mean size.", "method": "Plane-wave PAW DFT in our DFT code. rev-vdW-DF2 made the structures and vibrations, from starts that learned potentials proposed, and r²SCAN+rVV10, optB88-vdW and RPBE are single points on those structures. optB88-vdW is close kin to rev-vdW-DF2, so their agreement shows little, and RPBE has no dispersion, so it binds large fragments too weakly. A star marks what is adsorbed. Each fragment is alone in its cell on a clean face, where a film that grows is crowded and rough. Energies are electronic, with no zero-point energy unless they say so. The slab is Ir120, with its lowest 60 atoms held, in a cell of 1.82 nm² by 25 Å, with a dipole correction. Its k-mesh is 2×2 shifted for structures and 2×2 shifted for energies, which are extrapolated from a Gaussian smearing of 0.2 eV. Each energy had a search for lower electronic states. rev-vdW-DF2's also tested for a magnet, and the other methods have spin only where it found one. Wavenumbers are with the slab held still, so by the reduced mass the stretch of a bond to one of its atoms is too low, by up to about half where that atom is much the lighter. Reactants and products are each at their lowest found, and apart, from runs that aren't among those timed here. Atoms count as bonded within 1.22 times the sum of their covalent radii plus 0.1 Å, and hollows of different stacking aren't told apart.", "search": "The learned potential PET-MAD began 18 scans and 40 guesses with the bonds half made, and refined the lowest, which it also tried at 24 other places. Another learned potential climbed from 32 copies of the lowest tops. DFT tried 2 of the lowest paths, and a lower one may exist. Moves between sites and conformers are taken to be faster than the step. One calculator jumped between all these structures, which is the likely cause of any warning on its trajectory's energy.", "known_errors": ["Against 15 barriers of small molecules on Ru, Rh, Ir and NiAl, derived from measurements (three are those of functionals that match molecular beams, one of them RPBE), the mean absolute error was 0.41 eV (46% of the mean size) in rev-vdW-DF2, 0.50 (55%) in r²SCAN+rVV10, 0.35 (39%) in optB88-vdW and 0.16 (18%) in RPBE. On average rev-vdW-DF2 put the 7 from the gas 0.56 eV (77%) too low, the 5 splittings on the surface 0.29 eV (31%) too low and the 3 recombinations 0.28 eV (22%) too high. In rev-vdW-DF2, 29 differences between them of over 0.2 eV (0.87 on average) were 58% off, and 86% had the right sign. So rev-vdW-DF2 missed our pass mark (0.2 eV and 25%, with differences under 50% off and 85% right in sign). RPBE met it. Trends between faces are barely tested. No measured case had a halogen, a precursor or a large ligand, or was on Mo or a silicide.", "A random 162 steps were searched again on PET-MAD alone, about three times as hard and from another seed. In rev-vdW-DF2 its top was over 0.1 eV lower (about 14% of a typical barrier) in 24, and that much higher in 11. Only 10 of the lower ones were converged saddles that lead to the products, and those were at most 0.5 eV lower.", "As a test of the program alone, VASP made r²SCAN+rVV10 single points on the same structures for 1099 steps of smaller fragments without spin. Its barriers differed from our DFT code's by a mean 0.004 eV (0.6% of their mean size), and by at most 0.03."], "outcome": "The top is a saddle that was converged on DFT's forces, with a negative curvature along its mode. DFT relaxations from its two sides gave the structures before and after it. Those could stop at 0.05 eV/Å, so either may be a shelf and no true minimum.", "top_above_the_reactants_eV": {"rev-vdW-DF2": 1.79, "r²SCAN+rVV10": 1.91, "optB88-vdW": 1.76, "RPBE": 1.66, "range": "0.25 eV, 14% of their mean size (0.15 eV without RPBE)"}, "reaction_energy_eV": {"rev-vdW-DF2": -0.36, "r²SCAN+rVV10": -0.49, "optB88-vdW": -0.32, "RPBE": -0.36, "range": "0.17 eV, 44% of their mean size (0.17 eV without RPBE)", "signs": "agree"}, "rates": {"about": "By transition-state theory, at kT/h over the highest in free energy of the top and the two sides, with no tunnelling, diffusion or count of equivalent paths. Where two fragments meet, a constant is per site, and is to be multiplied by both coverages. The adsorbate's atoms vibrate harmonically on a rigid slab, with imaginary modes and those under 50 cm⁻¹ raised to that, which understates the entropy of what is loosely bound.", "°C": [200, 300, 400], "forward": {"rev-vdW-DF2_zero_point_change_to_the_top_eV": -0.16, "rev-vdW-DF2_prefactor_over_the_top_at_300_°C_per_s": "6.1e+13", "log10_rate_constant_per_s": {"rev-vdW-DF2": [-3.8, -0.6, 1.6], "r²SCAN+rVV10": [-5.0, -1.7, 0.7], "optB88-vdW": [-3.4, -0.3, 1.9], "RPBE": [-2.4, 0.5, 2.6], "range": [2.6, 2.2, 1.9], "range_without_RPBE": [1.6, 1.4, 1.2]}}, "backward": {"rev-vdW-DF2_zero_point_change_to_the_top_eV": -0.17, "rev-vdW-DF2_prefactor_over_the_top_at_300_°C_per_s": "3.1e+13", "log10_rate_constant_per_s": {"rev-vdW-DF2": [-7.7, -4.0, -1.3], "r²SCAN+rVV10": [-10.4, -6.2, -3.2], "optB88-vdW": [-7.0, -3.3, -0.8], "RPBE": [-6.3, -2.8, -0.4], "range": [4.1, 3.4, 2.8], "range_without_RPBE": [3.4, 2.9, 2.4]}}}, "in_rev-vdW-DF2": {"apart": {"cyclo[CH(O)CH2CH2CHCHCH2CH2CH]*": "O to 1 Ir; C to 1 Ir (×3)", "O*": "O to 2 Ir", "OH*": "O to 2 Ir", "cyclo[CCH2CH2CHCH(O)CH2CH2CH]*": "O to 1 Ir; C to 1 Ir (×2); C to 2 Ir"}, "along_the_path": {"before": {"eV_against_the_top_on_the_structures_mesh": -1.31, "parting_C12–H13_Å": 1.1, "forming_H13–O22_Å": 3.04, "bonded": "O to 1 Ir; C to 1 Ir (×3); O to 2 Ir"}, "top": {"eV_against_the_top_on_the_structures_mesh": 0.0, "parting_C12–H13_Å": 1.38, "forming_H13–O22_Å": 1.22, "bonded": "O to 1 Ir (×2); C to 1 Ir (×2)"}, "after": {"eV_against_the_top_on_the_structures_mesh": -1.5, "parting_C12–H13_Å": 3.31, "forming_H13–O22_Å": 0.98, "bonded": "O to 1 Ir (×2); C to 1 Ir (×2); C to 2 Ir"}}, "at_the_top": {"bonds_to_the_slab_Å": {"O1–Ir(s)": [1.95], "C4–Ir(s)": [2.11], "C12–Ir(s)": [2.09], "O22–Ir(s)": [1.84]}, "own_bonds_Å": {"O1–C2": 1.44, "C2–C4": 1.53, "C4–C6": 1.53, "C6–C9": 1.54, "C9–C12": 1.5, "C12–H13": 1.38, "C12–C14": 1.39, "C14–C16": 1.51, "C2–C19": 1.54, "C16–C19": 1.55, "H13–O22": 1.22}, "bader_charge_e": -0.91, "bader_charges_e": {"O1": -0.89, "C2": 0.47, "C4": -0.14, "C6": 0.03, "C9": 0.04, "C12": -0.25, "C14": -0.06, "C16": 0.03, "C19": 0.03, "O22": -0.78}, "work_function_eV": {"clean": 5.53, "with_it": 4.99}, "d_band_centre_of_the_bonded_atoms_when_clean_eV": -1.91, "largest_move_of_a_slab_atom_Å": 0.11, "wavenumbers_cm-1": "1416i 44 52 92 124 147 173 211 229 265 291 319 351 377 433 476 511 528 549 608 658 713 738 793 807 831 849 883 894 957 969 1004 1017 1031 1064 1090 1105 1144 1165 1183 1204 1219 1240 1265 1275 1286 1294 1303 1322 1342 1381 1412 1419 1440 1442 2834 2853 2887 2893 2901 2912 2919 2962 2970 2977 3042", "structure_Å": "O1 0.00 0.00 2.03; C2 0.43 -1.25 2.59; H3 0.93 -0.98 3.55; C4 1.49 -1.87 1.67; H5 2.06 -1.00 1.30; C6 2.59 -2.78 2.22; H7 3.34 -2.85 1.41; H8 3.09 -2.22 3.04; C9 2.35 -4.22 2.74; H10 2.19 -4.20 3.83; H11 3.28 -4.79 2.58; C12 1.20 -4.97 2.13; H13 1.46 -6.32 2.10; C14 -0.11 -4.64 2.48; H15 -0.92 -5.32 2.19; C16 -0.51 -3.54 3.44; H17 0.28 -3.46 4.22; H18 -1.42 -3.88 3.95; C19 -0.80 -2.11 2.92; H20 -1.45 -2.17 2.02; H21 -1.38 -1.58 3.69; O22 1.73 -7.49 1.89; Ir(s) -0.26 0.25 0.11; Ir(s) 0.34 -2.41 -0.01; Ir(s) 0.82 -5.02 0.08; Ir(s) 1.38 -7.78 0.11"}}, "notes": ["Whatever has over nine atoms other than H is in a wider cell than the rest. Each energy is taken against its own cell's clean slab."], "run_times": ["a search for a fragment's poses with the learned potential PET-MAD (141 atoms): 1,120 s on 16 vCPUs (AMD EPYC).", "a search for a step's saddles with the learned potential PET-MAD (142 atoms): 3,805 s on 16 vCPUs (AMD EPYC).", "rev-vdW-DF2 search for a saddle and its ends in our DFT code, with the learned potential PET-MAD choosing the steps, 2 runs (142 atoms): 3,036 to 15,383 s each on 16 vCPUs (AMD EPYC).", "rev-vdW-DF2 relaxation of a slab in our DFT code (120 atoms): 117 s on 16 vCPUs (AMD EPYC).", "rev-vdW-DF2 single point on a slab in our DFT code, with a search for lower electronic states, 3 runs (120 to 142 atoms): 74 to 704 s each on 16 vCPUs (AMD EPYC).", "r²SCAN+rVV10 single point on a slab in our DFT code, with a search for lower electronic states, 2 runs (120 to 142 atoms): 294 to 389 s each on 16 vCPUs (AMD EPYC).", "optB88-vdW single point on a slab in our DFT code, with a search for lower electronic states, 2 runs (120 to 142 atoms): 106 to 163 s each on 16 vCPUs (AMD EPYC).", "RPBE single point on a slab in our DFT code, with a search for lower electronic states, 2 runs (120 to 142 atoms): 81 to 103 s each on 16 vCPUs (AMD EPYC).", "searches for saddles and their ends with a learned potential, and not DFT (142 atoms): 8 s on one shared H100.", "rev-vdW-DF2 force constants of an adsorbate by finite differences in our DFT code, 4 runs (142 atoms): 1,644 to 2,511 s each on 16 vCPUs (AMD EPYC)."]}